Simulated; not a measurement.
{"formula": "Hf4CoRh3", "space_group": "I4/mmm", "property": "magnetocrystalline anisotropy and orbital moments", "method": {"name": "r²SCAN with spin–orbit coupling, in the projected form, by second variation, summed by tetrahedra", "program": "dft", "known_error": "On 20 ferromagnetic metals in our tests, given their measured structures and orders, it had the measured easy direction for 16 and the anisotropy constant within a factor of two for 10, but another order can reverse its sign. r²SCAN has no unique form for spins that can tilt. On 60 random magnets with small cells, in the DFT code but with smearing, older PAW data and coarser k-meshes, the spin–orbit part in its multicollinear form, which we trust less, differed from the projected form's by a median of 21%, and had the other sign for 6. In the projected form, second variation came within 10% of self-consistent runs for 56 of the 58 of those that had both."}, "notes": ["In the calculated order, spins are opposed in half of the Co–Co pairs at 4.61 Å and in all at 6.51 Å. The real crystal's pattern can be another.", "With so heavy an element, second variation can be a third off a self-consistent result.", "The anisotropy is for 0 K, and includes the dipolar energy. We haven't tested the orbital moments against measurements.", "An element's sites are numbered as they come in the structure.", "The remaining notes are on the crystal's structure and ground state.", "r²SCAN puts the magnetic metals Cr, Fe and Co too low in energy beside many of their compounds, so one that has been made can seem unstable, most of all where that element is among its competing phases.", "r²SCAN can give a metal moments that are too large, or that the real one lacks, and can choose the wrong order."], "caution": "The crystal's structure or ground state is in some doubt; see the notes after the results.", "values": {"anisotropy_constant_MJ_per_m3": 0.075, "anisotropy_energy_meV_per_magnetic_atom": 0.064, "easy_axis": "[0 1 −0.15]", "direction_is_clear_of_the_k_point_error": true, "orbital_moments_μB": {"spins along [0 1 −0.15]": {"Hf": -0.004, "Co": 0.078}, "spins along [0 1 0.85]": {"Hf": 0.001, "Co": 0.078}}}, "structure": {"cell": {"a": 4.606, "c": 12.803}, "sites": [["Hf", "8g", 0, 0.5, 0.1236], ["Co", "2a", 0, 0, 0], ["Rh", "2b", 0, 0, 0.5], ["Rh", "4e", 0, 0, 0.2451]], "relaxed_in": "r²SCAN", "starting_structure": "a calculated one from the Alexandria database"}, "ground_state": {"method": "r²SCAN", "program": "dft", "energy_above_hull_meV_per_atom": 55, "magnetic_order": "antiferromagnetic"}, "notes_on_the_results": {"notes": ["Spin–orbit coupling is added to the collinear state by second variation. In r²SCAN the spin moments within atomic spheres are Co ±1.63, Rh2 ±0.03 μB.", "The easiest direction is [0 1 −0.15]. Spins along [0 1 0.85] cost 0.064 meV per magnetic atom more, and along a, the hardest, 0.064. The barrier between the first two is K = 0.075 MJ/m³, to within about 0.013 from the k-points and how they are summed. The order has less symmetry than the crystal, and this is for the domain whose spins are reversed by the shortest step along b and kept by that along a.", "In meV per magnetic atom, the energy along [0 1 0.85] less that along [0 1 −0.15] is made of +0.046 from spin–orbit coupling in second variation with smearing, +0.021 from removing the smearing and −0.004 from the dipolar fields between the atoms (without a sample's shape). Half the change in each element's spin–orbit energy is Hf +0.024, Co +0.012, Rh +0.013. That splits what two elements cause together equally between them, and would add up to the first part if second order were exact.", "Orbital moments are means over a site's atoms, projected on orthogonalised (Löwdin) atomic orbitals, in second variation, and positive where parallel to the atom's spin.", "The dipolar part is summed over the spin density of the run without spin–orbit coupling. It leaves out each atom's field on itself, taking an atom to be all the points that lie nearest to it.", "In its projected form, r²SCAN sees the spin density only along the direction that is being tested, so a tilt of the spins away from that direction has no exchange field.", "The finest k-mesh has 1,440 points. The directions' energies are summed on it by tetrahedra, which have no smearing but converge more slowly with the k-mesh. The density, the spin and orbital moments and the elements' shares have a Gaussian smearing of 0.1 eV. The PAW data and the cutoff, of 561 eV, are the defaults of the DFT code.", "The remaining notes are on the crystal's structure and ground state.", "Against the structure on which the magnetic orders were first compared, the lowest one's relaxation strains the crystal by up to 3.5% and shifts atoms by up to 0.06 Å."]}, "run_times": {"this_property": ["r²SCAN single point (16 atoms, 180 k-points, spin-polarised): 38 s on 16 vCPUs (Intel Xeon).", "NumPy and SciPy, dipolar sum over the spin density: 5 s on 16 vCPUs (Intel Xeon).", "r²SCAN single point with force-theorem magnetic anisotropy, continued from the converged state (16 atoms, 180 k-points, 1,440-point k-mesh for the non-self-consistent bands, spin-polarised): 6.8 min on 16 vCPUs (Intel Xeon).", "Together these used 2.0 vCPU-hours."]}}